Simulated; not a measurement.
{"material": "amorphous SiO₂/largely crystalline HfO₂ with an oxide layer of 75% Ta and 25% Ga", "family": "dipole layers between amorphous silica and largely crystalline hafnia", "design": {"dopant": "Ga", "codopant": "Ta", "share": 75}, "added_cations_1e14_per_cm2": {"Ga": 1.81, "Ta": 5.44}, "method": "Learned potentials made this structure. NEP89 quenched the two films, and PET-MAD relaxed them, and then, with every mass set to 25 u, melted the middle of the stack at 5000 K, held it at 3200 K for 4.5 ps, cooled it to 1400 K in 9 ps and then to 100 K, and relaxed it. r²SCAN at 500 eV (PAW, Γ point, dipole correction) then relaxed it for up to 12 steps, towards 0.12 eV/Å. Atoms tagged 0 stayed where the potentials put them, and those tagged 2 moved as one body. The undoped stacks' and crystalline oxides' values were calculated beforehand in the DFT code, with the same PAW files. A threshold shift is the vacuum step of a blank, which is the same stack with a layer of HfO₂, less this stack's.", "check_against_measurements": "This method missed its check: for six elements, differences between mean shifts were 0.32 V off, where 0.25 was allowed and predicting no change gives 0.44. That supports a large change's direction, and not its size. The other quantities are unchecked. No measured shift was compared for Ga.", "limits": "There is no silicon channel, gate metal or fixed charge, and the layer was put at the interface by hand. The potentials have no explicit long-range electrostatics. PET-MAD's energies favour large dipoles more than r²SCAN's do, so it probably exaggerates differences between layers. The slab's free faces can set its gap. The melt's height is fixed by an assumed volume for each oxide, which the added thickness mostly repeats.", "note": "This is one small glass. Its step scatters from glass to glass by 0.6 to 1.2 V, depending on the layer, so only the mean of many is a prediction. A state's shares are as the DFT code divides it among the atoms, and another division would give other shares.", "zero_of_the_shifts": "The blank only adds HfO₂ to HfO₂, which should shift nothing, yet its vacuum step lies 0.26 ± 0.05 V from that of the stack with no layer, for an unknown cause. So the zero of these shifts is unsure by about that much, and those from the blank were mostly more negative than the measured ones. This layer's mean shift is negative from the blank and positive from the stack with no layer, so the calculation doesn't show which way it moves a threshold.", "threshold_shift_of_all_cells_V": {"mean": -0.124, "standard_error": 0.075, "cells": 127, "mean_from_the_stack_with_no_layer": 0.145}, "r2SCAN": {"vacuum_step_hafnia_less_silica_eV": -0.015, "slab_gap_eV": 3.599, "highest_filled_state_shares": {"Si": 0.0, "O": 0.94, "Hf": 0.06, "Ga": 0.0, "Ta": 0.01}, "lowest_empty_state_shares": {"Si": 0.08, "O": 0.55, "Hf": 0.03, "Ga": 0.2, "Ta": 0.14}, "threshold_shift_V": -1.826, "largest_force_left_eV_per_angstrom": 0.062, "dopants": {"Ga": {"effective_coordination_number": 3.59, "oxygen_bond_angstrom": 1.815, "share_of_its_oxygens_on_Si": 0.14, "share_of_its_oxygens_on_Hf": 0.29}, "Ta": {"effective_coordination_number": 4.79, "oxygen_bond_angstrom": 1.914, "share_of_its_oxygens_on_Si": 0.04, "share_of_its_oxygens_on_Hf": 0.7}}, "Si_O_Si_bridges": 47, "oxygens_on_one_Si": 2, "O_O_bonds": 0}, "structure_from_the_learned_potentials": {"cell_angstrom": [10.5, 10.5, 30.0], "elements": "Si O O O O Si Si O O O Si O Si O O Si Si O Si Si O O O O O O O Si O O Si O O O O O O O Si O Si Si O O Si O Si O O O O Si O O O O Si O O O Si O O Si O O Si O O Si Si Si O O O O Hf O O Hf Hf O O O O O Hf O O O O O Hf O O O Hf O O O O O O Hf O O Hf Hf Hf O O O O O Hf O O Hf Hf Hf O O Hf O O Hf O O O O Hf Hf O O Hf O Hf O Hf Hf O Hf Hf O Ga O O O Ta O O O Ta Ga Ta O Ta O O O O O O O Ta O Ta O O O", "tags": "11111010010010001101010101001101001111001001101010010010000111100101101111211121121112111212112221221111212212122111111222222121212211222212222211111111111111111111111111", "positions_angstrom": [[8.378, 2.919, 12.82], [6.8, 7.641, 12.308], [2.232, 8.462, 11.158], [0.148, 9.642, 11.997], [7.476, 2.367, 16.645], [1.683, 9.349, 6.12], [9.179, 6.872, 9.79], [3.358, 4.165, 8.716], [4.925, 0.256, 5.878], [8.753, 8.251, 10.51], [9.61, 0.079, 6.305], [5.833, 0.377, 8.345], [3.148, 1.998, 11.718], [0.012, 7.313, 8.997], [5.95, 8.423, 5.549], [5.747, 9.278, 8.615], [8.084, 1.716, 10.163], [0.352, 4.911, 12.855], [7.364, 8.308, 6.393], [5.985, 1.303, 12.167], [2.105, 6.207, 7.964], [8.646, 0.034, 15.427], [8.967, 1.576, 6.127], [9.402, 2.498, 13.996], [4.511, 8.769, 7.669], [5.599, 8.867, 10.165], [7.072, 8.589, 7.976], [4.584, 9.181, 6.075], [8.757, 0.27, 10.421], [5.694, 0.316, 15.715], [1.116, 0.447, 8.426], [4.57, 1.996, 12.459], [8.209, 4.13, 6.817], [3.106, 8.949, 5.397], [9.185, 6.951, 13.29], [2.388, 3.351, 12.23], [6.529, 1.614, 10.659], [5.809, 10.196, 12.392], [8.014, 2.541, 7.049], [8.266, 6.064, 8.717], [7.97, 8.017, 13.381], [0.682, 6.831, 7.592], [0.907, 7.991, 6.514], [2.379, 0.614, 12.103], [5.715, 8.708, 11.773], [1.533, 2.036, 8.41], [9.159, 9.556, 11.388], [8.243, 2.182, 8.621], [1.581, 5.091, 10.438], [2.145, 10.183, 7.432], [6.48, 2.259, 6.641], [1.578, 9.925, 11.358], [10.131, 0.107, 7.862], [10.202, 5.732, 6.936], [7.052, 2.03, 13.152], [7.892, 6.78, 6.224], [8.597, 5.654, 7.167], [3.987, 2.076, 7.45], [8.492, 9.428, 5.985], [9.391, 5.782, 10.943], [1.723, 4.803, 12.035], [3.676, 6.487, 10.117], [8.825, 2.679, 11.264], [5.31, 1.259, 7.082], [0.48, 10.253, 5.426], [3.437, 2.011, 10.127], [3.064, 2.584, 8.649], [1.269, 10.427, 9.889], [4.394, 7.918, 12.32], [2.675, 5.5, 9.284], [3.217, 7.256, 11.46], [9.39, 5.554, 12.526], [7.401, 7.906, 20.719], [5.641, 0.396, 18.727], [1.956, 9.313, 22.789], [2.644, 6.139, 12.572], [7.335, 9.432, 19.293], [2.007, 8.779, 19.398], [8.955, 9.313, 22.787], [3.919, 9.387, 19.295], [1.87, 7.053, 20.535], [3.707, 8.987, 24.602], [1.473, 0.88, 18.735], [3.516, 9.384, 17.262], [7.074, 5.793, 16.667], [1.952, 1.34, 22.587], [8.482, 7.056, 17.186], [3.741, 2.663, 20.622], [9.13, 8.177, 18.89], [5.455, 4.061, 22.788], [8.561, 5.858, 18.876], [8.956, 4.065, 22.791], [5.531, 6.793, 20.457], [10.334, 1.919, 16.886], [3.705, 1.294, 24.542], [0.204, 6.546, 24.552], [3.707, 10.426, 23.071], [1.418, 3.946, 16.342], [7.206, 6.545, 24.547], [1.957, 4.065, 22.786], [7.406, 8.831, 17.305], [5.563, 5.496, 18.806], [3.848, 0.161, 20.849], [5.514, 1.569, 20.494], [0.208, 3.735, 24.601], [5.576, 8.282, 19.073], [5.455, 7.841, 24.178], [0.205, 10.428, 23.072], [7.34, 4.158, 19.361], [7.204, 3.735, 24.603], [7.084, 0.16, 20.943], [0.205, 8.989, 24.601], [8.953, 1.341, 22.591], [8.882, 3.099, 18.996], [3.832, 4.118, 19.203], [5.326, 3.658, 15.994], [0.277, 0.266, 20.911], [9.03, 1.772, 20.478], [5.529, 1.776, 17.003], [8.955, 7.841, 24.178], [8.957, 6.592, 22.593], [3.707, 6.545, 24.55], [5.455, 2.59, 24.177], [5.453, 1.34, 22.591], [0.205, 1.295, 24.544], [1.755, 1.872, 20.549], [7.204, 8.986, 24.602], [0.16, 2.819, 20.969], [5.453, 6.588, 22.594], [3.796, 7.86, 20.724], [8.956, 2.59, 24.177], [1.955, 7.842, 24.181], [1.487, 6.217, 18.753], [7.25, 5.427, 20.975], [0.206, 5.18, 23.078], [5.456, 9.312, 22.785], [3.706, 5.179, 23.076], [7.206, 1.294, 24.548], [0.182, 9.626, 19.149], [7.206, 5.177, 23.076], [1.954, 6.592, 22.596], [1.956, 2.59, 24.173], [7.207, 10.428, 23.074], [3.705, 3.736, 24.601], [3.321, 7.271, 14.428], [7.187, 2.74, 20.856], [0.074, 8.113, 20.762], [2.132, 7.023, 15.823], [8.949, 1.786, 15.73], [3.627, 2.247, 17.429], [2.716, 8.962, 14.331], [2.027, 0.89, 15.878], [2.124, 9.554, 16.088], [7.036, 9.648, 15.736], [9.107, 6.82, 20.514], [7.483, 8.064, 14.894], [5.23, 5.372, 16.534], [8.916, 0.267, 19.043], [3.692, 5.391, 20.774], [5.645, 3.009, 18.854], [4.75, 6.381, 15.022], [0.079, 5.649, 20.971], [8.378, 9.488, 12.803], [8.217, 4.529, 12.957], [1.414, 5.734, 16.965], [10.153, 6.261, 16.516], [1.728, 2.273, 17.311], [3.488, 5.25, 17.4], [1.908, 3.397, 18.946], [0.572, 9.224, 17.08]]}, "structure_after_r2SCAN": {"cell_angstrom": [10.5, 10.5, 30.0], "elements": "Si O O O O Si Si O O O Si O Si O O Si Si O Si Si O O O O O O O Si O O Si O O O O O O O Si O Si Si O O Si O Si O O O O Si O O O O Si O O O Si O O Si O O Si O O Si Si Si O O O O Hf O O Hf Hf O O O O O Hf O O O O O Hf O O O Hf O O O O O O Hf O O Hf Hf Hf O O O O O Hf O O Hf Hf Hf O O Hf O O Hf O O O O Hf Hf O O Hf O Hf O Hf Hf O Hf Hf O Ga O O O Ta O O O Ta Ga Ta O Ta O O O O O O O Ta O Ta O O O", "tags": "11111010010010001101010101001101001111001001101010010010000111100101101111211121121112111212112221221111212212122111111222222121212211222212222211111111111111111111111111", "positions_angstrom": [[8.419, 2.784, 12.88], [6.732, 7.589, 12.138], [2.006, 8.35, 11.288], [0.042, 9.844, 11.97], [7.382, 2.009, 16.69], [1.683, 9.349, 6.12], [9.194, 6.835, 9.806], [3.358, 4.165, 8.716], [4.925, 0.256, 5.878], [8.792, 8.203, 10.534], [9.61, 0.079, 6.305], [5.833, 0.377, 8.345], [3.135, 1.946, 11.708], [0.012, 7.313, 8.997], [5.95, 8.423, 5.549], [5.747, 9.278, 8.615], [8.049, 1.696, 10.167], [0.343, 4.891, 12.846], [7.364, 8.308, 6.393], [5.962, 1.31, 12.148], [2.105, 6.207, 7.964], [8.554, -0.257, 15.448], [8.967, 1.576, 6.127], [9.373, 2.314, 14.087], [4.511, 8.769, 7.669], [5.529, 8.863, 10.128], [7.072, 8.589, 7.976], [4.584, 9.181, 6.075], [8.558, 0.176, 10.366], [5.605, -0.032, 15.836], [1.116, 0.447, 8.426], [4.548, 2.001, 12.46], [8.209, 4.13, 6.817], [3.106, 8.949, 5.397], [9.073, 6.875, 13.266], [2.32, 3.271, 12.2], [6.49, 1.718, 10.651], [5.787, 10.204, 12.312], [8.014, 2.541, 7.049], [8.266, 6.064, 8.717], [7.826, 7.919, 13.31], [0.682, 6.831, 7.592], [0.907, 7.991, 6.514], [2.412, 0.535, 12.075], [5.647, 8.706, 11.73], [1.533, 2.036, 8.41], [9.071, 9.544, 11.392], [8.243, 2.182, 8.621], [1.567, 5.049, 10.415], [2.145, 10.183, 7.432], [6.48, 2.259, 6.641], [1.513, 9.893, 11.368], [10.131, 0.107, 7.862], [10.202, 5.732, 6.936], [7.042, 1.956, 13.16], [7.892, 6.78, 6.224], [8.597, 5.654, 7.167], [3.987, 2.076, 7.45], [8.492, 9.428, 5.985], [9.374, 5.712, 10.934], [1.699, 4.74, 12.01], [3.609, 6.52, 10.146], [8.88, 2.528, 11.315], [5.31, 1.259, 7.082], [0.48, 10.253, 5.426], [3.436, 1.989, 10.115], [3.064, 2.584, 8.649], [1.325, 10.348, 9.854], [4.304, 8.002, 12.293], [2.675, 5.5, 9.284], [3.137, 7.249, 11.523], [9.356, 5.481, 12.526], [7.228, 7.526, 20.836], [5.508, 0.016, 18.826], [1.795, 8.92, 22.908], [2.659, 6.028, 12.58], [7.175, 9.044, 19.39], [1.854, 8.315, 19.487], [8.794, 8.92, 22.906], [3.744, 8.988, 19.385], [1.734, 6.632, 20.653], [3.545, 8.594, 24.72], [1.392, 0.415, 18.837], [3.313, 8.937, 17.342], [6.918, 5.598, 16.735], [1.791, 0.948, 22.706], [8.437, 6.649, 17.377], [3.604, 2.304, 20.761], [8.978, 7.771, 19.069], [5.294, 3.669, 22.906], [8.408, 5.446, 19.017], [8.795, 3.672, 22.91], [5.398, 6.434, 20.572], [10.18, 1.536, 17.045], [3.544, 0.901, 24.66], [0.043, 6.154, 24.671], [3.546, 10.033, 23.19], [1.325, 3.494, 16.438], [7.044, 6.152, 24.666], [1.795, 3.672, 22.905], [7.375, 8.452, 17.365], [5.427, 5.115, 18.898], [3.665, -0.217, 20.928], [5.358, 1.175, 20.617], [0.047, 3.342, 24.719], [5.422, 7.897, 19.15], [5.294, 7.448, 24.296], [0.043, 10.035, 23.191], [7.171, 3.749, 19.499], [7.043, 3.342, 24.721], [6.912, -0.246, 21.047], [0.043, 8.596, 24.719], [8.792, 0.948, 22.709], [8.695, 2.685, 19.106], [3.677, 3.755, 19.344], [5.255, 3.335, 16.182], [0.147, -0.139, 21.025], [8.891, 1.373, 20.595], [5.428, 1.405, 17.119], [8.794, 7.448, 24.297], [8.795, 6.2, 22.712], [3.546, 6.152, 24.668], [5.294, 2.197, 24.296], [5.292, 0.947, 22.71], [0.044, 0.902, 24.662], [1.641, 1.449, 20.654], [7.042, 8.594, 24.72], [0.037, 2.403, 21.034], [5.292, 6.195, 22.712], [3.66, 7.488, 20.833], [8.794, 2.197, 24.295], [1.793, 7.449, 24.3], [1.318, 5.733, 18.896], [7.082, 5.042, 21.096], [0.045, 4.787, 23.197], [5.295, 8.919, 22.904], [3.545, 4.786, 23.195], [7.045, 0.901, 24.667], [0.04, 9.208, 19.292], [7.045, 4.784, 23.194], [1.793, 6.2, 22.715], [1.794, 2.197, 24.292], [7.046, 10.035, 23.193], [3.544, 3.343, 24.72], [3.115, 6.86, 14.569], [7.028, 2.349, 20.987], [-0.059, 7.7, 20.908], [1.931, 6.616, 15.963], [8.872, 1.487, 15.79], [3.493, 1.736, 17.35], [2.467, 8.522, 14.406], [1.744, 0.378, 15.958], [1.89, 9.049, 16.2], [6.968, 9.324, 15.83], [8.959, 6.419, 20.66], [7.145, 7.893, 14.729], [5.104, 5.049, 16.668], [8.783, -0.146, 19.179], [3.521, 5.023, 20.883], [5.461, 2.616, 18.983], [4.545, 5.96, 15.105], [-0.089, 5.233, 21.091], [8.304, 9.397, 12.803], [8.249, 4.397, 12.97], [1.284, 5.263, 17.102], [10.006, 5.725, 16.629], [1.607, 1.79, 17.381], [3.344, 4.88, 17.522], [1.826, 2.925, 19.014], [0.351, 8.707, 17.216]]}, "run_times": ["melt and quench of 2 cells with the learned potential PET-MAD, 64 runs (170 atoms): 2,412 to 5,219 s each on 4 vCPUs (AMD EPYC, Intel Xeon).", "r²SCAN relaxation, 128 runs (170 atoms): 120 to 754 s each on 16 vCPUs (AMD EPYC, Intel Xeon).", "HSE06 single point, 4 runs (170 atoms): 473 to 785 s each on 16 vCPUs (AMD EPYC, Intel Xeon)."]}